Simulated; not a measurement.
{"formula": "LaMg6Cu6", "space_group": "Immm", "property": "relaxed structure and formation energy", "method": {"name": "r²SCAN", "program": "dft", "known_error": "On alloys and other crystals with few anions or none in our tests, it missed measured formation enthalpies by 0.05 eV per atom and volumes by 1.5% on average. Its competing phases and elements may have used any of our builds. Put on one zero, their energies agreed within 0.13 meV per atom in nine of ten, but about one magnetic run in fifty ended in another state."}, "notes": ["A learned potential took the relaxation's first steps, and DFT finished it. No distortion of lower symmetry was looked for, except any that an order of spins or orbitals brings, so the crystal may be unstable against one.", "The hull is built from a list of measured and predicted phases of these elements, in the same method. Most of those were relaxed by a learned potential and then loosely by DFT, which in a few left the potential's cell as it was.", "In our tests the cohesive energies of 22 transition metals missed by 0.4 eV per atom on average, and a compound carries its elements' errors in proportion.", "The states at the Fermi level are averaged over about 0.1 eV.", "A label such as Mg1 counts that element's sites, in the structure's order.", "The formation energy is relative to double hcp La, hcp Mg and fcc Cu.", "Our list of phases has no other structure of this formula, so none was compared."], "values": {"formation_energy_eV_per_atom": -0.079, "energy_above_hull_meV_per_atom": 56, "cohesive_energy_eV_per_atom": 2.97, "band_gap_eV": 0.0, "states_at_fermi_level_per_eV_per_atom": 0.48, "unenhanced_sommerfeld_coefficient_mJ_per_K2_per_mol_of_atoms": 1.14, "density_g_per_cm3": 4.98, "volume_Å3_per_atom": 17.08, "magnetic_order": "none", "dimensions_of_bonding": 3, "is_polar": false, "nearest_neighbours_Å": {"Cu–Cu": 2.58, "Mg–Cu": 2.69, "La–Mg": 3.14}, "neighbours": {"La": "8 Mg (2 at 3.14, 4 at 3.16 and 2 at 3.26 Å) and 12 Cu (4 at 3.33 and 8 at 3.52 Å)", "Mg1": "6 Cu (2 at 2.78 and 4 at 2.79 Å), 7 Mg (1 at 2.94, 2 at 3.19 and 4 at 3.29 Å) and 1 La at 3.14 Å", "Mg2": "6 Cu (4 at 2.80 and 2 at 2.87 Å), 7 Mg (1 at 2.81, 2 at 2.95 and 4 at 3.29 Å) and 1 La at 3.26 Å", "Mg3": "6 Cu (4 at 2.69 and 2 at 2.79 Å), 4 Mg (2 at 2.95 and 2 at 3.19 Å) and 2 La at 3.16 Å", "Cu1": "4 Cu at 2.67 Å, 6 Mg (2 at 2.78, 2 at 2.79 and 2 at 2.87 Å) and 2 La at 3.33 Å [distorted icosahedron]", "Cu2": "4 Cu (2 at 2.58 and 2 at 2.67 Å), 6 Mg (2 at 2.69, 2 at 2.79 and 2 at 2.80 Å) and 2 La at 3.52 Å [icosahedron]"}, "lowest_mixture_of_other_formulas": [{"formula": "MgCu2", "space_group": "Fd-3m", "share_of_atoms": 0.692, "formation_energy_eV_per_atom": -0.126, "structure_is_from": "the Materials Project"}, {"formula": "LaMg3", "space_group": "Fm-3m", "share_of_atoms": 0.308, "formation_energy_eV_per_atom": -0.152, "structure_is_from": "the Materials Project"}], "energy_above_that_mixture_meV_per_atom": 56}, "structure": {"cell": {"a": 5.162, "b": 9.226, "c": 9.323}, "sites": [["La", "2a", 0, 0, 0], ["Mg", "4g", 0, 0.3407, 0], ["Mg", "4i", 0, 0, 0.3493], ["Mg", "4j", 0.5, 0, 0.196], ["Cu", "4h", 0, 0.2716, 0.5], ["Cu", "8k", 0.25, 0.25, 0.25]], "relaxed_in": "r²SCAN", "before_relaxation": {"source": "a calculated one from the Alexandria database", "space_group": "Immm", "cell": {"a": 5.26, "b": 9.265, "c": 9.331}, "sites": [["La", "2a", 0, 0, 0], ["Mg", "4g", 0, 0.3401, 0], ["Mg", "4i", 0, 0, 0.348], ["Mg", "4j", 0.5, 0, 0.1954], ["Cu", "4h", 0, 0.2713, 0.5], ["Cu", "8k", 0.25, 0.25, 0.25]]}}, "notes_on_the_results": {"notes": ["No lower state came from starting with parallel spins."]}, "run_times": {"relaxation_and_ground_state": ["The learned potential PET-MAD, first guess at the structure, which DFT may not use (13 atoms): 14 s on 4 vCPUs (Intel Xeon).", "r²SCAN single point, 4 runs (13 atoms): from 10 s (160 k-points, light settings) to 38 s (160 k-points, spin-polarised, light settings) on 4 vCPUs (Intel Xeon), summing to 1.7 min.", "r²SCAN single point (13 atoms, 384 k-points): 10 s on 16 vCPUs (AMD EPYC).", "r²SCAN relaxation (13 atoms, 160 k-points, 5 steps): 7 s on 16 vCPUs (AMD EPYC).", "r²SCAN single point with band energies (13 atoms, 256 k-points, bands at 204 k-points): 16 s on 16 vCPUs (AMD EPYC).", "Together these used 17 vCPU-minutes."]}}